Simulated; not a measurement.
{"formula": "SrMnNiGe2", "space_group": "I-4m2", "property": "relaxed structure and formation energy", "method": {"name": "r²SCAN", "program": "dft", "known_error": "On magnetic metals in our tests, it missed measured formation enthalpies by 0.08 eV per atom and volumes by 2% on average. Its competing phases and elements may have used any of our builds. Put on one zero, their energies agreed within 0.13 meV per atom in nine of ten, but about one magnetic run in fifty ended in another state."}, "notes": ["A learned potential took the relaxation's first steps, and DFT finished it. No distortion of lower symmetry was looked for, except any that an order of spins or orbitals brings, so the crystal may be unstable against one.", "The hull is built from a list of measured and predicted phases of these elements, in the same method. Most of those were relaxed by a learned potential and then loosely by DFT, which in a few left the potential's cell as it was.", "In our tests the cohesive energies of 22 transition metals missed by 0.4 eV per atom on average, and a compound carries its elements' errors in proportion.", "The states at the Fermi level are averaged over about 0.1 eV.", "Our list of phases has no other structure of this formula, so none was compared.", "r²SCAN can give a metal moments that are too large, or that the real one lacks, and can choose the wrong order."], "values": {"formation_energy_eV_per_atom": -0.482, "energy_above_hull_meV_per_atom": 39, "cohesive_energy_eV_per_atom": 3.97, "band_gap_eV": 0.0, "states_at_fermi_level_per_eV_per_atom": 0.44, "unenhanced_sommerfeld_coefficient_mJ_per_K2_per_mol_of_atoms": 1.03, "density_g_per_cm3": 6.13, "volume_Å3_per_atom": 18.77, "magnetic_order": "ferromagnetic", "kind_of_order_is_decided_in_this_method": true, "net_moment_μB_per_formula_unit": 3.4, "dimensions_of_bonding": 3, "is_polar": false, "nearest_neighbours_Å": {"Mn–Ge": 2.45, "Ni–Ge": 2.45, "Sr–Ge": 3.28}, "neighbours": {"Sr": "8 Ge at 3.28 Å, 4 Mn at 3.38 Å and 4 Ni at 3.38 Å [2 more Ge at 3.92 Å]", "Mn": "4 Ge at 2.45 Å, 4 Ni at 2.97 Å and 4 Sr at 3.38 Å", "Ni": "4 Ge at 2.45 Å, 4 Mn at 2.97 Å and 4 Sr at 3.38 Å", "Ge": "2 Mn at 2.45 Å, 2 Ni at 2.45 Å, 1 Ge at 2.78 Å and 4 Sr at 3.28 Å [1 more Sr at 3.92 Å]"}, "lowest_mixture_of_other_formulas": [{"formula": "SrMn2Ge2", "space_group": "I4/mmm", "share_of_atoms": 0.5, "formation_energy_eV_per_atom": -0.521, "structure_is_from": "the Materials Project"}, {"formula": "SrNi2Ge2", "space_group": "I4/mmm", "share_of_atoms": 0.5, "formation_energy_eV_per_atom": -0.521, "structure_is_from": "the Materials Project"}], "energy_above_that_mixture_meV_per_atom": 39}, "structure": {"cell": {"a": 4.206, "c": 10.61}, "sites": [["Sr", "2a", 0, 0, 0], ["Mn", "2c", 0, 0.5, 0.25], ["Ni", "2d", 0, 0.5, 0.75], ["Ge", "4e", 0, 0, 0.369]], "relaxed_in": "r²SCAN", "before_relaxation": {"source": "a calculated one from the Alexandria database", "space_group": "I-4m2", "cell": {"a": 4.22, "c": 10.601}, "sites": [["Sr", "2a", 0, 0, 0], ["Mn", "2c", 0, 0.5, 0.25], ["Ni", "2d", 0, 0.5, 0.75], ["Ge", "4e", 0, 0, 0.3663]]}}, "notes_on_the_results": {"notes": ["The formation energy is relative to fcc Sr (ferromagnetic in r²SCAN, unlike the real metal; the moments lower that metal by about 8 meV per Sr atom), antiferromagnetic δ-Mn (lower in r²SCAN than its usual form), ferromagnetic fcc Ni and diamond Ge."]}, "run_times": {"relaxation_and_ground_state": ["The learned potential PET-OMat, first guess at the structure, which DFT may not use (5 atoms): 14 s on 4 vCPUs (Intel Xeon).", "r²SCAN single point, 7 runs (spin-polarised): from 9 s (5 atoms, 128 k-points) to 31 s (10 atoms, 200 k-points, light settings) on 4 vCPUs, summing to 2.1 min.", "r²SCAN single point, 3 runs (spin-polarised): from 13 s (10 atoms, 486 k-points) to 22 s (20 atoms, 98 k-points, light settings) on 16 vCPUs (AMD EPYC), summing to 55 s.", "r²SCAN relaxation (5 atoms, 400 k-points, spin-polarised, 6 steps): 27 s on 4 vCPUs (AMD EPYC).", "r²SCAN relaxation (10 atoms, 196 k-points, spin-polarised, 4 steps): 11 s on 16 vCPUs (AMD EPYC).", "r²SCAN single point with band energies (5 atoms, 972 k-points, bands at 210 k-points, spin-polarised): 16 s on 16 vCPUs (AMD EPYC).", "Together these used 33 vCPU-minutes."]}}